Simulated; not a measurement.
{"formula": "ZrO", "space_group": "P-62m", "property": "lattice thermal conductivity", "of": {"temperature_K": 300}, "method": {"name": "the phonons' Boltzmann equation with three-phonon, four-phonon and isotope scattering but none by electrons, and wave-like tunnelling between branches, on forces from r²SCAN", "program": "The DFT code, phono3py 4.13 and FourPhonon 1.3, with our own scripts for the force constants", "known_error": "In our test of r²SCAN near 300 K on 44 crystals that are bonded in three dimensions, it lay typically 13% above single crystals' measured values and 50% above polycrystals', and one in ten was off by a factor of 2. None of those was a metal or a magnet, or held hydrogen."}, "notes": ["The conductivity is a mean over directions, for the perfect lattice as it is at 0 K, whether or not that survives to this temperature.", "The force constants were fitted to the forces in 124 randomly displaced supercells, without the long-range forces of Born charges, which need a gap.", "In r²SCAN the crystal has no gap, or one of under 0.1 eV. Heat that electrons carry, which is most of a good metal's, is left out, and so is their scattering of phonons. In our test, InAs, InSb and black phosphorus, whose calculated gaps are under 0.1 eV, came within 13% of their measured conductivities. Cu, TiC and θ-TaN came within 15% of the lattice's part in published calculations that have that scattering, but W was 4 times as high. Al was about 2 to 3.5 times as high as published even without it.", "The strongest bonds set the cubic forces' share, which says little of a loosely held atom.", "The carriers' medians are weighted by the heat that each mode carries, and that of the free path needn't be the product of the other two. These medians follow whichever modes still carry the heat, so more scattering can raise them.", "Branches are counted from the lowest at each wavevector.", "The phonons' mesh has 2,057 wavevectors, and a listed mode's share of the heat is that of all its equivalent wavevectors together. The modes nearest Γ also stand for the longer waves that the mesh misses, so their shares, and those of the lowest frequencies, depend on the mesh.", "The grains' walls are taken to scatter every phonon.", "The heat capacity and the diffusivity too are the vibrations' alone.", "The supercells' electrons are smeared by 0.2 eV, which weakens any anomaly that comes from the Fermi surface.", "Wavevectors q are in the reciprocal axes of the conventional cell."], "caution": "The crystal's structure or ground state is in some doubt; see the notes after the results.", "values": {"conductivity_W_per_m_K": 36, "conductivity_by_axis_W_per_m_K": {"a": 36, "b": 36, "c": 38}, "isotopically_pure_conductivity_W_per_m_K": 41, "conductivity_in_100_nm_grains_W_per_m_K": 19, "lattice_thermal_diffusivity_mm2_per_s": 14, "isochoric_heat_capacity_MJ_per_m3_K": 2.58, "heat_carriers": {"median_free_path_nm": 79, "median_speed_km_per_s": 3.8, "median_lifetime_ps": 20, "percent_of_heat_capacity_that_carries_half_the_heat": 2.6}, "frequency_below_which_heat_is_carried_cm-1": {"50%": 120, "90%": 211}, "percent_of_heat_by_frequency_cm-1": {"0 to 50": 17, "50 to 100": 21, "100 to 150": 32, "150 to 200": 18, "200 to 250": 7, "250 to 300": 2, "over 300": 3}, "percent_of_heat_by_branch": {"1": 32, "2": 22, "3": 28, "4": 4, "5": 3, "6": 3, "7 to 18": 9}, "modes_that_carry_the_most_heat": [{"branch": 3, "at": "q = (1/11, 0, 0)", "equivalent_wavevectors": 6, "frequency_cm-1": 47, "speed_km_per_s": 7.0, "lifetime_ps": 140, "percent_of_heat": 5.4}, {"branch": 1, "at": "q = (1/11, 0, 1/17)", "equivalent_wavevectors": 12, "frequency_cm-1": 37, "speed_km_per_s": 4.0, "lifetime_ps": 140, "percent_of_heat": 3.2}, {"branch": 1, "at": "q = (1/11, 0, 0)", "equivalent_wavevectors": 6, "frequency_cm-1": 28, "speed_km_per_s": 4.2, "lifetime_ps": 200, "percent_of_heat": 2.9}, {"branch": 3, "at": "q = (1/11, 0, 1/17)", "equivalent_wavevectors": 12, "frequency_cm-1": 67, "speed_km_per_s": 7.3, "lifetime_ps": 28, "percent_of_heat": 2.0}, {"branch": 3, "at": "q = (0, 0, 1/17)", "equivalent_wavevectors": 2, "frequency_cm-1": 46, "speed_km_per_s": 7.4, "lifetime_ps": 140, "percent_of_heat": 2.0}, {"branch": 3, "at": "q = (1/11, 1/11, 0)", "equivalent_wavevectors": 6, "frequency_cm-1": 81, "speed_km_per_s": 6.8, "lifetime_ps": 53, "percent_of_heat": 1.4}, {"branch": 2, "at": "q = (1/11, 0, 1/17)", "equivalent_wavevectors": 12, "frequency_cm-1": 39, "speed_km_per_s": 4.2, "lifetime_ps": 50, "percent_of_heat": 1.2}, {"branch": 3, "at": "q = (2/11, 1/11, 1/17)", "equivalent_wavevectors": 24, "frequency_cm-1": 129, "speed_km_per_s": 6.1, "lifetime_ps": 17, "percent_of_heat": 1.2}], "heat_capacity_weighted_anharmonic_linewidth_percent_of_frequency": 0.39, "cubic_forces_at_classical_thermal_displacements_percent_of_harmonic": 13, "four_phonon_percent_of_heat_carrying_phonons_scattering": 2, "tunnelling_percent_of_conductivity": 0}, "structure": {"cell": {"a": 5.285, "c": 3.192}, "sites": [["Zr", "1a", 0, 0, 0], ["Zr", "2d", "1/3", "2/3", 0.5], ["O", "3f", 0.4057, 0, 0]], "relaxed_in": "r²SCAN", "starting_structure": "a calculated one from the Materials Cloud three-dimensional crystals database, as copied in the data set Massive Atomic Diversity"}, "ground_state": {"method": "r²SCAN", "program": "dft", "energy_above_hull_meV_per_atom": 0, "magnetic_order": "none"}, "notes_on_the_results": {"notes": ["The conductivity would be 2% higher without four-phonon scattering, and 2% lower in the relaxation-time approximation.", "Our own correction for the longest sound waves, which phono3py's mesh samples poorly, gives 8% of the conductivity.", "A separate calculation of its harmonic spectrum, by frozen waves, found no imaginary mode at its own wavevectors.", "The remaining notes are on the crystal's structure and ground state.", "The ground state's bands, in r²SCAN, touch or overlap only slightly, and that functional can close a real gap."]}, "run_times": {"this_property": ["Drawing of randomly displaced supercells: 1 s on 4 vCPUs (Intel Xeon).", "r²SCAN single point, 102 runs: from 5 s (18 atoms, 75 k-points) to 58 s (30 atoms, 150 k-points) on 16 vCPUs, summing to 33 min.", "r²SCAN single point, 26 runs (18 atoms): from 25 s (60 k-points) to 39 s (72 k-points) on 4 vCPUs (Intel Xeon), summing to 15 min.", "phono3py and FourPhonon, phonon Boltzmann transport with three-phonon scattering and randomly sampled four-phonon processes, after a fit of force constants to given forces (6 atoms, 2,057 three-phonon q-points): 4.5 min on 16 vCPUs (AMD EPYC).", "Together these used 11 vCPU-hours."]}}